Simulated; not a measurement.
{"formula": "VTe2", "space_group": "P6_3/mmc", "property": "magnetocrystalline anisotropy and orbital moments", "method": {"name": "r²SCAN with spin–orbit coupling, in the projected form, by second variation, summed by tetrahedra", "program": "dft", "known_error": "On 20 ferromagnetic metals in our tests, given their measured structures and orders, it had the measured easy direction for 16 and the anisotropy constant within a factor of two for 10, but another order can reverse its sign. r²SCAN has no unique form for spins that can tilt. On 60 random magnets with small cells, in the DFT code but with smearing, older PAW data and coarser k-meshes, the spin–orbit part in its multicollinear form, which we trust less, differed from the projected form's by a median of 21%, and had the other sign for 6. In the projected form, second variation came within 10% of self-consistent runs for 56 of the 58 of those that had both."}, "notes": ["These values belong to the calculated collinear order, which may well not be the real one, and another order would have others.", "The anisotropy is for 0 K, and includes the dipolar energy. We haven't tested the orbital moments against measurements.", "The remaining notes are on the crystal's structure and ground state.", "r²SCAN+rVV10 can give a metal moments that are too large, or that the real one lacks, and can choose the wrong order."], "caution": "The crystal's structure or ground state is in some doubt; see the notes after the results.", "structure": {"cell": {"a": 3.665, "c": 13.235}, "sites": [["V", "2b", 0, 0, 0.25], ["Te", "4f", "1/3", "2/3", 0.1216]], "relaxed_in": "r²SCAN+rVV10", "starting_structure": "a calculated one from the Alexandria database"}, "values": {"anisotropy_constant_MJ_per_m3": -2.42, "anisotropy_energy_meV_per_magnetic_atom": -1.2, "easy_plane_at_right_angles_to": "c", "direction_is_clear_of_the_k_point_error": true, "orbital_moments_μB": {"spins along c": {"V": -0.01, "Te": 0.01}, "spins along a": {"V": 0.016, "Te": 0.015}}}, "ground_state": {"method": "r²SCAN+rVV10", "program": "dft", "energy_above_hull_meV_per_atom": 139, "magnetic_order": "antiferromagnetic"}, "notes_on_the_results": {"notes": ["In the calculated order, spins are parallel out to 6.35 Å, and opposed in all of the V–V pairs at 6.62 Å and in none at 7.33 Å. The real crystal's pattern can be another.", "Spin–orbit coupling is added to the collinear state by second variation. In r²SCAN the spin moments within atomic spheres are V ±1.36, Te ±0.12 μB.", "The spins lie in the plane at right angles to c. Along c they cost 1.16 meV per magnetic atom more, so K = −2.42 MJ/m³, to within about 0.07 from the k-points and how they are summed.", "In meV per magnetic atom, the energy along a less that along c is made of −1.16 from spin–orbit coupling in second variation with smearing, +0.02 from removing the smearing and −0.02 from the dipolar fields between the atoms (without a sample's shape). Half the change in each element's spin–orbit energy is V −0.11, Te −0.94. That splits what two elements cause together equally between them, and would add up to the first part if second order were exact.", "Orbital moments are means over a site's atoms, projected on orthogonalised (Löwdin) atomic orbitals, in second variation, and positive where parallel to the atom's spin.", "The dipolar part is summed over the spin density of the run without spin–orbit coupling. It leaves out each atom's field on itself, taking an atom to be all the points that lie nearest to it.", "In its projected form, r²SCAN sees the spin density only along the direction that is being tested, so a tilt of the spins away from that direction has no exchange field.", "The finest k-mesh has 2,400 points. The directions' energies are summed on it by tetrahedra, which have no smearing but converge more slowly with the k-mesh. The density, the spin and orbital moments and the elements' shares have a Gaussian smearing of 0.1 eV. The PAW data and the cutoff, of 429 eV, are the defaults of the DFT code.", "The remaining notes are on the crystal's structure and ground state.", "The crystal lies 139 meV per atom above another structure of this formula, one built by analogy with a form of MnTe₂, in space group Pa-3.", "Another structure of this formula, one from the Materials Project in space group P-3m1, lies 35 meV per atom below the crystal.", "The V ions lie on a symmetry axis and, by a rough count from the net moment, may have their d level partly filled, and no run started from a Jahn–Teller distortion that alternates from ion to ion. So r²SCAN+rVV10 could have missed a gap that needs such a distortion, or an order of the orbitals or charges."]}, "run_times": {"this_property": ["r²SCAN single point (6 atoms, 300 k-points, spin-polarised): 11 s on 4 vCPUs (Intel Xeon).", "NumPy and SciPy, dipolar sum over the spin density: 3 s on 4 vCPUs (Intel Xeon).", "r²SCAN single point with force-theorem magnetic anisotropy, continued from the converged state (6 atoms, 300 k-points, 2,400-point k-mesh for the non-self-consistent bands, spin-polarised): 93 s on 4 vCPUs (Intel Xeon).", "Together these used 7.1 vCPU-minutes."]}}